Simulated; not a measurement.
{"formula": "Ta2O5", "space_group": "C2/c", "property": "lattice thermal conductivity", "of": {"temperature_K": 600}, "method": {"name": "the phonons' Boltzmann equation with three-phonon, four-phonon and isotope scattering, and wave-like tunnelling between branches, on forces from r²SCAN", "program": "The DFT code, phono3py 4.13 and FourPhonon 1.3, with our own scripts for the force constants", "known_error": "In our test of r²SCAN near 300 K on 44 crystals that are bonded in three dimensions, it lay typically 13% above single crystals' measured values and 50% above polycrystals', and one in ten was off by a factor of 2."}, "notes": ["The conductivity is a mean over directions, for the perfect lattice as it is at 0 K, whether or not that survives to this temperature.", "The force constants were fitted to the forces in 100 randomly displaced supercells, with Born charges found by perturbation theory with r²SCAN.", "The strongest bonds set the cubic forces' share, which says little of a loosely held atom.", "The carriers' medians are weighted by the heat that each mode carries, and that of the free path needn't be the product of the other two. These medians follow whichever modes still carry the heat, so more scattering can raise them.", "Branches are counted from the lowest at each wavevector.", "The phonons' mesh has 594 wavevectors, and a listed mode's share of the heat is that of all its equivalent wavevectors together. The modes nearest Γ also stand for the longer waves that the mesh misses, so their shares, and those of the lowest frequencies, depend on the mesh.", "Tunnelling between branches is in the conductivity, and is left out of the shares of the heat and of the medians. Tunnelling isn't calculated again for any figure in grains, with one isotope or without four-phonon scattering.", "The grains' walls are taken to scatter every phonon.", "Wavevectors q are in the reciprocal axes of the conventional cell.", "The values leave out spin–orbit coupling.", "The remaining notes are on the crystal's structure and ground state.", "In a wide-gap oxide of Ti, V, Nb, Ta, Mo or W, the gap in r²SCAN is typically 0 to 15% below the measured edge of absorption, by our tests."], "values": {"conductivity_W_per_m_K": 4.6, "conductivity_by_axis_W_per_m_K": {"a": 3.6, "b": 4.8, "c": 5.7}, "principal_conductivities_W_per_m_K": [3.2, 4.8, 5.7], "isotopically_pure_conductivity_W_per_m_K": 4.6, "conductivity_in_100_nm_grains_W_per_m_K": 3.6, "lattice_thermal_diffusivity_mm2_per_s": 1.5, "isochoric_heat_capacity_MJ_per_m3_K": 3.17, "heat_carriers": {"median_free_path_nm": 16, "median_speed_km_per_s": 2.6, "median_lifetime_ps": 6.0, "percent_of_heat_capacity_that_carries_half_the_heat": 1.1}, "frequency_below_which_heat_is_carried_cm-1": {"50%": 62, "90%": 320}, "percent_of_heat_by_frequency_cm-1": {"0 to 100": 66, "100 to 200": 18, "200 to 300": 4, "300 to 400": 4, "400 to 500": 1, "500 to 600": 1, "600 to 700": 1, "over 700": 4}, "percent_of_heat_by_branch": {"1": 24, "2": 21, "3": 22, "4": 4, "5": 5, "6": 5, "7 to 42": 20}, "modes_that_carry_the_most_heat": [{"branch": 3, "at": "q = (0, 1/11, 0)", "equivalent_wavevectors": 2, "frequency_cm-1": 32, "speed_km_per_s": 5.0, "lifetime_ps": 37, "percent_of_heat": 2.9}, {"branch": 3, "at": "q = (0, 0, 1/9)", "equivalent_wavevectors": 2, "frequency_cm-1": 34, "speed_km_per_s": 5.1, "lifetime_ps": 28, "percent_of_heat": 2.7}, {"branch": 1, "at": "q = (0, 1/11, 0)", "equivalent_wavevectors": 2, "frequency_cm-1": 16, "speed_km_per_s": 2.6, "lifetime_ps": 100, "percent_of_heat": 2.3}, {"branch": 2, "at": "q = (1/3, 1/11, 0)", "equivalent_wavevectors": 4, "frequency_cm-1": 34, "speed_km_per_s": 3.6, "lifetime_ps": 23, "percent_of_heat": 2.1}, {"branch": 3, "at": "q = (1/3, 0, −1/9)", "equivalent_wavevectors": 2, "frequency_cm-1": 58, "speed_km_per_s": 5.6, "lifetime_ps": 14, "percent_of_heat": 1.9}, {"branch": 1, "at": "q = (0, 1/11, 1/9)", "equivalent_wavevectors": 4, "frequency_cm-1": 23, "speed_km_per_s": 2.7, "lifetime_ps": 42, "percent_of_heat": 1.9}, {"branch": 2, "at": "q = (0, 1/11, 1/9)", "equivalent_wavevectors": 4, "frequency_cm-1": 24, "speed_km_per_s": 2.6, "lifetime_ps": 45, "percent_of_heat": 1.9}, {"branch": 2, "at": "q = (1/3, 0, 0)", "equivalent_wavevectors": 2, "frequency_cm-1": 22, "speed_km_per_s": 2.3, "lifetime_ps": 67, "percent_of_heat": 1.7}], "heat_capacity_weighted_anharmonic_linewidth_percent_of_frequency": 4.0, "cubic_forces_at_classical_thermal_displacements_percent_of_harmonic": 20, "four_phonon_percent_of_heat_carrying_phonons_scattering": 10, "tunnelling_percent_of_conductivity": 15}, "structure": {"cell": {"a": 12.82, "b": 4.867, "c": 5.534, "beta": 103.83}, "sites": [["Ta", "8f", 0.1402, 0.2463, 0.2654], ["O", "4e", 0, 0.1031, 0.25], ["O", "8f", 0.1102, 0.4453, 0.9751], ["O", "8f", 0.2049, 0.0706, 0.6275]], "relaxed_in": "r²SCAN", "starting_structure": "a calculated one from the Open Quantum Materials Database"}, "ground_state": {"method": "r²SCAN", "program": "dft", "energy_above_hull_meV_per_atom": 0, "magnetic_order": "none"}, "notes_on_the_results": {"notes": ["The direction of the lowest principal value lies 9° from the normal to b and c.", "The conductivity would be 10% higher without four-phonon scattering, and unchanged in the relaxation-time approximation.", "Our own correction for the longest sound waves, which phono3py's mesh samples poorly, gives 11% of the conductivity.", "A separate calculation of its harmonic spectrum, by frozen waves, found no imaginary mode at its own wavevectors."]}, "run_times": {"this_property": ["Drawing of randomly displaced supercells: 1 s on 4 vCPUs (AMD EPYC).", "r²SCAN single point, 56 runs: from 6 s (56 atoms, 2×2×2 k-mesh) to 42 s (70 atoms, 12 k-points) on 16 vCPUs, summing to 18 min.", "r²SCAN single point, 48 runs: from 9 s (42 atoms, 2×2×2 k-mesh) to 94 s (70 atoms, 4 k-points) on 4 vCPUs, summing to 18 min.", "r²SCAN DFPT permittivity and Born charges with their ground state (14 atoms, 60 k-points, 96-point k-mesh for the field's response in a reduced basis): 99 s on 16 vCPUs (Intel Xeon).", "phono3py and FourPhonon, phonon Boltzmann transport with three-phonon scattering and randomly sampled four-phonon processes, after a fit of force constants to given forces (14 atoms, 594 three-phonon q-points): 6.8 min on 16 vCPUs (AMD EPYC).", "Together these used 8.3 vCPU-hours."]}}